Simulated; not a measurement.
{"material": "amorphous Nb₃₀Cu₂₀Ni₂₀Ti₁₅Zr₁₅", "nominal_atomic_percent": {"Cu": 20.0, "Nb": 30.0, "Ni": 20.0, "Ti": 15.0, "Zr": 15.0}, "how_its_cells_were_made": "The learned potential PET-MAD-S 1.6 cooled 6 melts of about 100 atoms (starting temperature 1800 to 2100 K) at 14 to 16 K/ps, with its pressure corrected to DFT's, to 45% of their starting temperature, and then to 300 K in a few ps. VASP, in r²SCAN at one k-point, without spin, then relaxed each glass's atoms and volume at 0 K. So fast a quench leaves more disorder than a real glass has, and the composition may really crystallise or unmix.", "cell": "Number 4 of 6. One cell's values scatter about the glass's.", "atoms_in_the_cell": {"Cu": 20, "Nb": 30, "Ni": 20, "Ti": 15, "Zr": 15}, "structure": {"method": "A learned potential's quench, relaxed in r²SCAN by VASP.", "cubic_cell_side_angstrom": 11.667, "positions_angstrom": {"Cu": [[3.4, 5.89, 6.04], [1.99, 4.41, 7.43], [6.59, 1.78, 5.14], [5.49, 8.15, 8.14], [0.36, 1.81, 4.6], [7.25, 0.29, 7.11], [7.88, 0.03, 11.36], [9.04, 5.9, 8.64], [6.6, 7.92, 4.84], [0.02, 0.49, 9.53], [5.11, 8.61, 3.01], [10.86, 6.86, 3.88], [9.93, 1.88, 10.32], [2.51, 4.83, 2.27], [9.41, 6.61, 11.32], [6.48, 9.71, 6.59], [11.08, 10.98, 4.46], [8.19, 6.69, 3.7], [3.54, 10.03, 1.69], [4.75, 11.09, 3.52]], "Nb": [[9.03, 11.0, 2.51], [4.23, 11.2, 10.78], [0.09, 4.24, 3.38], [6.75, 1.11, 2.71], [6.22, 5.74, 6.45], [2.54, 0.31, 8.91], [2.5, 10.27, 6.65], [9.36, 4.98, 2.12], [2.19, 3.82, 4.8], [1.67, 7.21, 7.49], [5.35, 1.5, 8.43], [8.23, 9.0, 11.47], [0.33, 0.26, 6.86], [9.24, 2.79, 3.69], [6.59, 4.19, 8.7], [3.46, 3.17, 9.5], [7.04, 6.67, 1.21], [5.52, 4.89, 10.99], [6.85, 4.38, 4.23], [11.29, 0.94, 2.43], [8.68, 1.89, 1.13], [4.66, 3.58, 6.53], [9.18, 0.77, 5.22], [11.33, 6.94, 9.66], [1.88, 9.84, 11.36], [10.62, 7.45, 6.8], [1.82, 6.86, 4.11], [11.01, 3.03, 0.79], [2.5, 1.9, 6.72], [6.12, 10.51, 1.23]], "Ni": [[2.9, 9.2, 3.96], [3.97, 0.82, 1.59], [11.26, 8.54, 11.54], [9.55, 3.56, 8.55], [7.76, 1.71, 9.27], [9.75, 1.2, 7.81], [1.82, 2.34, 2.4], [7.51, 8.85, 2.62], [9.32, 8.47, 9.19], [4.76, 5.61, 1.65], [4.75, 10.69, 7.89], [1.64, 11.45, 1.57], [0.41, 5.54, 5.72], [10.89, 4.63, 10.5], [11.33, 5.14, 8.0], [1.48, 3.94, 11.64], [9.33, 11.13, 9.46], [1.55, 5.27, 9.62], [1.96, 7.59, 10.42], [3.84, 3.35, 0.71]], "Ti": [[7.06, 10.56, 4.4], [9.63, 8.01, 1.82], [9.35, 8.83, 4.6], [4.67, 6.06, 3.92], [7.9, 2.83, 6.9], [3.06, 5.69, 11.47], [4.74, 0.38, 5.88], [7.04, 6.92, 9.87], [4.21, 8.4, 5.8], [0.54, 2.95, 9.2], [0.54, 9.09, 5.6], [3.34, 9.03, 9.06], [6.69, 3.82, 1.76], [7.94, 7.75, 7.18], [2.99, 7.55, 1.87]], "Zr": [[9.39, 10.23, 7.08], [8.34, 4.14, 10.94], [9.21, 5.28, 5.69], [0.45, 9.33, 2.48], [10.63, 11.08, 0.02], [2.25, 0.11, 4.07], [11.1, 3.14, 6.46], [4.38, 2.71, 3.36], [6.77, 10.23, 9.42], [0.35, 6.27, 1.05], [4.98, 8.19, 11.46], [1.94, 1.48, 11.54], [5.78, 1.86, 11.38], [0.27, 9.61, 8.75], [4.07, 6.01, 8.71]]}}, "density": {"method": "The volume that VASP's r²SCAN gave after the learned potential's quench.", "known_error": "Against 31 measured amorphous metals it was 3% high on average, and its root-mean-square error in a change was 9%.", "g_per_cm3": 7.65}, "resistivity": {"method": "Calculated by the Kubo–Greenwood formula, in r²SCAN without spin, by our plane-wave PAW DFT code, at 500 eV on a shifted 3×3×3 mesh. The formula's delta function is broadened to a half-width of 0.1 eV at 1/e of its height. The conductivity is averaged over the axes. The structure is VASP's relaxed one, with no thermal motion, so the temperature enters only by the Fermi function. Spin–orbit coupling, localisation beyond the cell, and a real sample's impurities, voids and surfaces are left out.", "known_error": "It narrowly missed our bar on 93 measured amorphous metals with under 40% of Mn, Fe and Co. It was about 10% low on average, and the root-mean-square error of the logarithm was 26% (32% among films), against 53% for one constant. By a split made afterwards, the 71 that are based on transition metals give 21% against 28%, with 83% of clearly different pairs in the right order, where our bar is 85%. All ten that measure over 300 µΩ cm came out at 0.4 to 0.7 of that. Only one of the 93 held nitrogen, and none was a boride or phosphide of an early transition metal.", "cautions": ["Some of these results are doubtful; see the notes after them."], "at_300_k_microohm_cm": 145.0, "at_other_broadenings_microohm_cm": {"0.05 eV": 153.0, "0.2 eV": 140.0, "0.4 eV": 137.0}, "notes_on_the_results": {"cautions": ["In this cell, the program found no broadening at which the conductivity is level at 300 K.", "Among the checked alloys that were calculated at 100 to 200 µΩ cm, one constant did as well as this method (22%), so a small difference from another such alloy may not be real."]}}, "density_of_states": {"method": "Our sums over the same levels, in r²SCAN without spin, by our plane-wave PAW DFT code, each broadened by exp(−x²/s²) with s = 0.15 eV, and counting both spins.", "known_error": "It wasn't checked against measurements. A measured Sommerfeld coefficient is larger than the bare one, by the electrons' coupling to vibrations and spins.", "at_the_fermi_level_per_ev_and_atom": 0.9}, "run_times": ["r²SCAN ground state and Kubo–Greenwood sums in our DFT code (100 atoms): 365 s on 16 vCPUs (AMD EPYC)."]}